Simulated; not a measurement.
{"formula": "RbFe(CO3)2", "space_group": "R-3", "property": "band gap", "method": {"name": "HSE06, without phonons or spin–orbit coupling", "program": "dft", "known_error": "In our tests on 44 magnetic insulators of 3d metals, HSE06 missed the measured gap, mostly an edge of absorption, by 0.7 eV on average, and was usually too wide."}, "notes": ["Whether the gap is direct is judged in the zone of the magnetic cell, which is twice as large as the crystal's primitive cell and folds its bands.", "Excitations within a partly filled d shell can absorb light far below this gap.", "The remaining notes are on the crystal's structure and ground state.", "A non-collinear magnetic order, of which none was calculated, may be lower.", "r²SCAN+U can choose the wrong magnetic order, or give one to a crystal that really has none."], "structure": {"cell": {"a": 4.865, "c": 19.132}, "sites": [["Rb", "3a", 0, 0, 0], ["Fe", "3b", 0, 0, 0.5], ["C", "6c", 0, 0, 0.2254], ["O", "18f", 0.0452, 0.437, 0.8941]], "relaxed_in": "r²SCAN+U (U = 2.5 eV on Fe)", "starting_structure": "a calculated one, made by putting other elements into a structure from the Materials Project or the Crystallography Open Database and relaxing it with the learned potential PET-OMat"}, "values": {"band_gap_eV": 3.54, "gap_type": "indirect", "least_direct_gap_eV": 3.63, "sizes_of_the_largest_moments_within_atomic_spheres_μB": {"Fe": 4.1}}, "ground_state": {"method": "r²SCAN+U", "program": "dft", "energy_above_hull_meV_per_atom": 0, "band_gap_eV": 2.41, "magnetic_order": "antiferromagnetic"}, "run_times": {"this_property": ["HSE06 single point with band energies (20 atoms, 40 k-points, bands at 6 k-points, spin-polarised): 67 s on 16 vCPUs (Intel Xeon)."]}}